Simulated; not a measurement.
{"formula": "Fe2In2O7", "space_group": "Fd-3m", "property": "band gap", "method": {"name": "HSE06, without phonons or spin–orbit coupling", "program": "dft", "known_error": "In our tests HSE06 and r²SCAN disagreed on which magnets are half-metals, as on Co₂MnSi and Co₂FeSi, and we have no test of one spin's gap against measurement."}, "notes": ["HSE06 exaggerates a metal's splitting of the spins, and can make a half-metal of one that really has no such gap, or no moments.", "The calculation keeps the crystal's symmetry, so it could miss a gap that needs orbitals or charges to order, or atoms to pair.", "The remaining notes are on the crystal's structure and ground state.", "r²SCAN+U can choose the wrong magnetic order, or give one to a crystal that really has none."], "caution": "The crystal's structure or ground state is in some doubt; see the notes after the results.", "structure": {"origin_choice": 2, "cell": {"a": 9.836}, "sites": [["Fe", "16c", 0, 0, 0], ["In", "16d", 0.5, 0.5, 0.5], ["O", "8b", 0.375, 0.375, 0.375], ["O", "48f", 0.3338, 0.125, 0.125]], "relaxed_in": "r²SCAN+U (U = 2.5 eV on Fe)", "starting_structure": "a guess, made by putting other elements into another crystal's structure, and relaxing or resizing it with learned potentials"}, "values": {"band_gap_eV": 0.0, "gap_of_one_spin_eV": 2.21, "sizes_of_the_largest_moments_within_atomic_spheres_μB": {"Fe": 3.61}}, "ground_state": {"method": "r²SCAN+U", "program": "dft", "energy_above_hull_meV_per_atom": 113, "band_gap_eV": 0.0, "magnetic_order": "ferromagnetic", "kind_of_order_is_decided_in_this_method": false}, "notes_on_the_results": {"notes": ["It is a half-metal in HSE06: the minority spin has a gap of 2.21 eV, with the Fermi level about 1.3 eV above the gap's lower edge.", "HSE06's result is from a start with a U on the d or f orbitals (but none in the result).", "From the usual start a spin shrank or turned over, and the run ended 5 meV per atom higher, with no atom moved.", "In r²SCAN+U it is a half-metal too.", "The remaining notes are on the crystal's structure and ground state.", "The magnetic order is undecided, since the lowest states are too close to rank with confidence.", "The Fe ions lie on a symmetry axis and, by a rough count from the net moment, may have their d level partly filled, and no run started from a Jahn–Teller distortion that alternates from ion to ion. So r²SCAN+U could have missed a gap that needs such a distortion, or an order of the orbitals or charges.", "The crystal comes out as a metal with its U, which suits insulators: a U favours moments, and an order of charges or orbitals that would open a gap can be missed."]}, "run_times": {"this_property": ["HSE06 single point with band energies, 2 runs (22 atoms, 4×4×4 k-mesh, bands at 4 k-points, spin-polarised): 58 to 69 s each on 16 vCPUs (AMD EPYC).", "PBEsol+U single point, 6 runs (22 atoms, 16 k-points, spin-polarised): 6 to 13 s each on 4 vCPUs (AMD EPYC), summing to 61 s.", "PBEsol+U search for the lowest filling of the orbitals (22 atoms, 16 k-points, spin-polarised, light settings): 3.4 min on 4 vCPUs (AMD EPYC).", "HSE06 single point (22 atoms, 4×4×4 k-mesh, spin-polarised): 40 s on 16 vCPUs (AMD EPYC).", "Together these used 62 vCPU-minutes."]}}